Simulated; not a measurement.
{"property": "capture of carriers at a defect's level", "host": "α-Al₂O₃", "formula": "Al2O3", "space_group": "R-3c", "defect": "Hf on a site of Al next to an interstitial O", "symbol": "Hf_Al–O_i", "level": "(-1/-2)", "series": ["Capture at the levels of Hf_Al–O_i in α-Al₂O₃", "Capture at the (-1/-2) level of Hf_Al in α-Al₂O₃, alone and with a neighbouring defect", "Capture at the (-1/-2) level of O_i in α-Al₂O₃, alone and with a neighbouring defect"], "method": "Every value is calculated by DFT, and not measured, in our plane-wave PAW DFT code. Each is under its method's name: the screened hybrid HSE06; DD-r²SCAN, which is r²SCAN with a share of 1/ε∞ = 0.322 of unscreened exact exchange; the middle-range hybrid HISS; or plain r²SCAN, whose gap is too narrow. The cell has 190 sites, on r²SCAN's lattice, with one mean-value k-point and smooth cutoffs centred on 510 eV (HSE06 and HISS) and 540 eV (DD-r²SCAN and r²SCAN). Each charge's start came from a search of many sites, shapes and spins in r²SCAN and HSE06, on an earlier build. HSE06 relaxed those starts. To find two states that a downhill path joins, one charge's structure is then given the other charge and relaxed. Each method relaxed both states at those spins, and followed each along the line through the minima, with closed shells kept unpolarised. Lower electronic states were searched for at both minima's structures, and not at the other points. The points take a looser SCF tolerance than the default, which moved a test's energy by under 0.2 meV. Where the carrier leaves its orbital on the defect, the difference of the two curves is extended as a straight line. Levels have Kumagai and Oba's correction (Phys. Rev. B 89, 195205), and count from that method's own band edges. The ions beyond the cell are added, as a second vibration that a point charge displaces, to the relaxation energies, Huang–Rhys factors, light, barriers and cross-sections. Cross-sections follow Alkauskas, Yan and Van de Walle (Phys. Rev. B 90, 075202), on each method's anharmonic curves. All take HSE06's electron–phonon coupling with the bands within 26 meV of the edge, uncorrected for the cell's charge, and a point charge's Sommerfeld factor at HSE06's harmonic mean mass. That analysis is by our own code. There is no spin–orbit coupling, dispersion term, vibrational entropy or narrowing of the gap by vibrations.", "lab_check": {"result": "This kind missed most of the marks that were set before it was compared with measurements. Only its levels passed. The figures are HSE06's, mostly for Si, Ge and GaN, and no gate oxide or silicon nitride was checked.", "levels": "Passed in HSE06 and DD-r²SCAN, and missed in the other two. 55 of 57 were found, and missed by 0.13 eV on average (10% of the gap), and by up to 0.67. DD-r²SCAN's missed by 0.13, HISS's by 0.18 and r²SCAN's by 0.28. Differences within a host missed by 0.14 eV, which is 90% of their mean size, though those over 0.2 eV had the right sign in 93% of pairs. The only three in oxides (Ga₂O₃ and ZnO) were all about 0.4 eV too shallow (34 to 71% of their depth). HSE06's gaps of GaN and AlN are 8% too narrow, and the other hybrids' 5 to 16% too wide. Oxides' gaps may be further off.", "relaxation_energies": "Missed. 20 were too large by 0.17 eV on average (53% of the measured mean), as an offset and not a factor, and the other hybrids' were larger still. In GaN about 0.07 eV of that comes from how the measured ones are defined. Changes within a host were good to 28%, and those over 0.1 eV had the right sign in 96% of pairs. Ten phonon energies were 37% too low, largely as they leave out the ions beyond the cell.", "light": "Missed. All 16 energies were too low, by 0.45 eV on average (17%; DD-r²SCAN's missed by 12% and HISS's by 11%) and by up to 1.3 in ZnO, though changes over 0.2 eV within a host all had the right sign. Ten widths in GaN were within 11% on average, but their order was unreliable.", "cross_sections": "Missed badly. 30 of 44 got a value. The 16 that release under three times their relaxation energy were off by a median factor of 10, and by up to 10⁵. The other 14 were off by a median factor of about 6,000, and by up to 10¹⁰ or more, nearly all too low, as were all 7 at attractive centres.", "barriers": "Missed. The cross-sections' own had a value for only 11, which missed by 0.02 eV on average, or as much as their size. Of the 16 classical barriers on the curves, 8 were under 0.1 eV, and the rest were 0.12 to 2.3 eV. So a high barrier or a small cross-section here doesn't show that the real capture is slow."}, "known_error": "A random sample, of 69 levels of 25 defects, was repeated in HSE06 in a cell about twice as large, at one k-point. In gaps over 2 eV the levels moved by 0.3% of the gap on average, the relaxation energies by 1.5% of their mean and the barriers by 5% of theirs. In narrower gaps those were 1.3%, 7% and 27%, the last mostly in a few cases. Cross-sections typically moved under twofold, but at worst by over 10⁵ (in Ge). By the later, fuller set of those repeats, about one in nine distances between the minima, and one in seven Huang–Rhys factors, moved by 10% or more. Searching 26 crossings in all coordinates changed their barriers by about 20% of their mean, and lowered 5 by over 0.1 eV. In a small cell, VASP's HSE06 repeated 172 sums of the two relaxation energies to 0.3% of their mean in the wider gaps, and to 0.5% in the narrower. In one more it ended in another electronic state, and was 55% higher. A barrier that rests on an extended curve is rough. Searching 61 defects again, with three times the random moves, found a lower state at 7 of their 183 stable charges (4%).", "definitions": "Q is the mass-weighted distance along the straight line from the higher charge's minimum (x = 0) to the lower's (x = 1). A charge's relaxation energy is its energy at the other's structure above its own minimum. Its phonon energy is from the cell's curvature along Q about that minimum, and its Huang–Rhys factor counts the phonons in its relaxation. A barrier on the curves is the least classical energy at which the two states meet, with the carrier at its band's edge. Tunnelling or a crossing off the line can make a real activation energy far lower, and a repulsive centre's field adds to it. Marcus's is (released − λ)²/4λ, for the mean relaxation energy λ, where the two are within twofold. A capture is inverted if it releases more than the final charge's relaxation energy. Light's energies are vertical ones, between the level and that band's edge. They're given where they lie in the gap and both charges keep the carrier on the defect, and don't show that it glows. A width is at half height, for a Gaussian. It takes one vibration along the line for all those in the cell, and so is narrower than they would give wherever soft and stiff ones both take part. A cross-section is for direct capture by many phonons alone, into one final structure, and is the coefficient over √(3kT/m), with the density-of-states mass. It leaves out capture through excited or hydrogen-like states, other vibrations, Auger capture and light, so a real one can be far larger. The carrier is taken to be in its band, though many oxides trap holes by themselves. A host's atom between the sites, with an empty site beside it, has sometimes just swung aside by about 1 Å, with its bonds whole. A small v is a vacancy.", "notes_with_values_in_HSE06_unless_they_name_another_method": ["Some of these results are doubtful; see the notes after them."], "band_gap_eV": {"HSE06": 8.11, "DD-r²SCAN": 10.15, "HISS": 9.45, "r²SCAN": 7.15}, "level_above_valence_band_eV": {"HSE06": 7.72, "DD-r²SCAN": 8.74, "HISS": 8.36, "r²SCAN": 6.96}, "distance_between_the_minima_u½Å": {"HSE06": 1.09, "DD-r²SCAN": 1.13, "HISS": 1.12, "r²SCAN": 1.1}, "longest_move_of_an_atom_Å": {"HSE06": 0.14, "DD-r²SCAN": 0.14, "HISS": 0.14, "r²SCAN": 0.13}, "part_of_each_relaxation_energy_from_ions_beyond_the_cell_eV": 0.39, "states": [{"charge": -1, "net_spin_μB": 0, "structure_in_HSE06": "One O lies between the sites, with 3 Al at 1.89 to 1.93 Å, 1 Hf at 2.07 Å and 4 O at 2.14 to 2.43 Å. One O lies between the sites, with 4 Al at 1.86 to 1.96 Å and 3 O at 2.14 to 2.27 Å. One Hf lies on a 6-fold site of Al, with 7 O at 2.00 to 2.23 Å. A 4-fold site of O is empty, 1.11 Å from the O, 1.10 Å from the O and 3.18 Å from the Hf.", "relaxation_energy_eV": {"HSE06": 1.14, "DD-r²SCAN": 1.2, "HISS": 1.19, "r²SCAN": 1.13}, "phonon_energy_meV": {"HSE06": 73, "DD-r²SCAN": 74, "HISS": 74, "r²SCAN": 72}, "Huang_Rhys_factor": {"HSE06": 14.0, "DD-r²SCAN": 15.0, "HISS": 14.0, "r²SCAN": 14.0}}, {"charge": -2, "net_spin_μB": 1, "structure_in_HSE06": "One O lies between the sites, with 3 Al at 1.86 to 1.92 Å, 1 Hf at 2.10 Å and 3 O at 2.14 to 2.34 Å. One O lies between the sites, with 4 Al at 1.87 to 1.92 Å and 4 O at 2.14 to 2.43 Å. One Hf lies on a 6-fold site of Al, with 7 O at 2.08 to 2.25 Å. A 4-fold site of O is empty, 1.08 Å from the O, 1.12 Å from the O and 3.17 Å from the Hf.", "relaxation_is_a_rough_one_from_an_extended_curve_in": "r²SCAN", "relaxation_energy_eV": {"HSE06": 1.14, "DD-r²SCAN": 1.21, "HISS": 1.2, "r²SCAN": 1.11}, "phonon_energy_meV": {"HSE06": 72, "DD-r²SCAN": 73, "HISS": 73, "r²SCAN": 71}, "Huang_Rhys_factor": {"HSE06": 14.0, "DD-r²SCAN": 15.0, "HISS": 15.0, "r²SCAN": 14.0}}], "electron_capture": {"reaction": "Hf_Al–O_i(-1) + e⁻ → Hf_Al–O_i(-2)", "centre": "repulsive", "energy_released_eV": {"HSE06": 0.39, "DD-r²SCAN": 1.4, "HISS": 1.08, "r²SCAN": 0.19}, "barrier_on_the_curves_eV": {"DD-r²SCAN": 0.01, "HISS": 0.0}, "Marcus's_barrier_eV": {"HSE06": 0.12, "DD-r²SCAN": 0.01, "HISS": 0.0, "r²SCAN": 0.19}, "emitted_light_eV": {"DD-r²SCAN": 0.2}, "absorbed_light_that_frees_the_carrier_eV": {"HSE06": 1.53, "DD-r²SCAN": 2.6, "HISS": 2.27, "r²SCAN": 1.32}, "direct_multiphonon_cross_section_at_300_K_cm²": {"HSE06": 1.8e-20, "DD-r²SCAN": 6.6e-19, "HISS": 6.5e-19, "r²SCAN": 1.5e-21}, "its_range_among_the_hybrids_in_decades": 1.6, "in_HSE06": {"coupling_eV_per_u½Å": 0.0073, "coupling_taken_at": "Hf_Al–O_i(-2)", "Sommerfeld_factor_at_300_K": 0.011, "coefficient_at_300_K_cm³_per_s": 3.5e-13, "cross_section_cm²": {"150 K": 3.7e-21, "450 K": 5e-20}, "its_activation_energy_near_300_K_eV": 0.06}}, "hole_capture": {"reaction": "Hf_Al–O_i(-2) + h⁺ → Hf_Al–O_i(-1)", "centre": "attractive", "energy_released_eV": {"HSE06": 7.72, "DD-r²SCAN": 8.74, "HISS": 8.36, "r²SCAN": 6.96}, "barrier_on_the_curves_eV": {"HSE06": "over 2.5", "DD-r²SCAN": "over 2.5", "HISS": "over 2.5", "r²SCAN": "over 2.5"}, "Marcus's_barrier_eV": {"HSE06": "over 2.5", "DD-r²SCAN": "over 2.5", "HISS": "over 2.5", "r²SCAN": "over 2.5"}, "emitted_light_eV": {"HSE06": 6.58, "DD-r²SCAN": 7.55, "HISS": 7.17, "r²SCAN": 5.83}, "its_width_at_0_K_eV": {"HSE06": 0.73, "DD-r²SCAN": 0.74, "HISS": 0.74, "r²SCAN": 0.72}, "absorbed_light_that_frees_the_carrier_eV": {"DD-r²SCAN": 9.95}, "doubts_on_the_cross_section": "In HSE06 the capture releases over three times its relaxation energy, where one vibration gives far too little, and other routes usually take over. An attractive centre often captures much faster through its hydrogen-like states.", "direct_multiphonon_cross_section_at_300_K_cm²": {"HSE06": "under 1e-24", "DD-r²SCAN": "under 1e-24", "HISS": "under 1e-24", "r²SCAN": "under 1e-24"}, "in_HSE06": {"coupling_eV_per_u½Å": 0.015, "coupling_taken_at": "Hf_Al–O_i(-1)", "Sommerfeld_factor_at_300_K": 31.0}}, "agreement_between_methods": {"the_level_lies": {"in the gap's upper half": "HSE06, DD-r²SCAN, HISS and r²SCAN"}, "the_lower_barrier_on_the_curves_is": {"the electron's": "HSE06, DD-r²SCAN, HISS and r²SCAN"}, "the_electron's_capture_is": {"not inverted": "HSE06, HISS and r²SCAN", "inverted": "DD-r²SCAN"}, "the_hole's_capture_is": {"inverted": "HSE06, DD-r²SCAN, HISS and r²SCAN"}, "range_of_λ_among_the_hybrids_as_percent_of_its_mean": 5}, "atoms_in_HSE06": {"orbital_that_takes_the_carrier": "By Löwdin's projections at x = 0.5 and one k-point, which can make like atoms differ, it has 81% on Hf1 (mostly d), and 1% on the half of the atoms that is furthest from the defect.", "bonds_and_near_distances_that_change_most_Å_from_-1_to_-2": ["Al1–O3 2.170 → 2.017", "O4–Hf1 2.002 → 2.096", "Hf1–O3 1.996 → 2.083", "Al7–O4 2.004 → 1.928", "O5–Hf1 2.010 → 2.079", "O5–Al6 1.937 → 1.876"], "columns": "atom | place at x = 0, in Å from the defect's middle | move to x = 1, in Å | moments at x = 0 and 1, in μB | Bader charges likewise", "nearest_atoms": ["O1 | 0.06 0.85 1.62 | -0.02 0.01 0.02 | 0.00 0.00 | -1.71 -1.71", "O2 | 0.08 -0.21 -0.24 | 0.04 0.01 0.02 | 0.00 0.01 | -1.61 -1.63", "Hf1 | -0.50 -0.97 -2.08 | 0.01 0.01 0.00 | 0.00 0.65 | 2.71 2.18", "Al1 | -0.51 1.60 0.02 | -0.02 -0.03 -0.02 | 0.00 0.00 | 2.59 2.59", "Al2 | -0.51 -0.95 1.42 | 0.01 0.00 -0.03 | 0.00 0.00 | 2.59 2.59", "Al3 | 1.80 0.40 2.12 | 0.00 0.00 -0.01 | 0.00 0.00 | 2.58 2.58", "Al4 | 1.85 0.29 -0.68 | 0.01 -0.01 -0.01 | 0.00 0.00 | 2.58 2.58", "Al5 | -0.47 1.56 3.37 | 0.00 -0.01 -0.01 | 0.00 0.00 | 2.59 2.59", "O3 | -1.57 0.66 -1.62 | 0.02 0.10 0.09 | 0.00 0.04 | -1.59 -1.66", "O4 | -1.55 -2.54 -1.43 | -0.07 -0.06 0.00 | 0.00 0.05 | -1.61 -1.68", "O5 | 1.44 -1.27 -1.64 | 0.07 -0.01 0.03 | 0.00 0.03 | -1.61 -1.66", "O6 | 0.17 0.29 -3.67 | 0.01 0.03 -0.05 | 0.00 0.03 | -1.64 -1.67", "O7 | 1.31 1.95 3.04 | 0.00 0.00 0.00 | 0.00 0.00 | -1.73 -1.73", "O8 | 0.22 -2.33 -3.67 | 0.00 -0.02 -0.02 | 0.00 0.01 | -1.66 -1.68", "Al6 | 1.87 -2.46 -0.18 | 0.00 0.01 -0.01 | 0.00 0.01 | 2.59 2.58", "Al7 | -2.99 -2.42 -2.81 | 0.02 0.01 0.02 | 0.00 0.01 | 2.59 2.59"]}, "curves_in_HSE06": {"columns": "x | Q in u½Å | the cell's energy in eV above its own minimum, of Hf_Al–O_i(-1) | of Hf_Al–O_i(-2). Brackets mark a point that the curve leaves out, as one charge's electrons are changing their state there or before it, and a dash one that wasn't obtained.", "points": ["-1.79 | -1.96 | 2.609 | –", "-1.33 | -1.45 | 1.408 | –", "-0.88 | -0.96 | 0.607 | –", "-0.43 | -0.47 | 0.144 | (1.286)", "0.00 | 0.00 | 0.000 | 0.742", "0.25 | 0.27 | 0.048 | 0.417", "0.50 | 0.55 | 0.188 | 0.185", "0.75 | 0.82 | 0.421 | 0.046", "1.00 | 1.09 | 0.744 | 0.000", "1.43 | 1.57 | 1.517 | 0.140", "1.90 | 2.08 | 2.641 | 0.601", "2.37 | 2.60 | 4.098 | 1.403", "2.86 | 3.14 | 5.957 | 2.607"]}, "host_crystal": {"primitive_cell_Å": ["-4.7596 0.0000 0.0000", "2.3798 -4.1219 0.0000", "-2.3798 1.3740 4.3321"], "supercell_matrix": [[-2, -3, -1], [0, 2, -1], [3, 0, -1]], "nearest_image_Å": 12.7, "means_over_directions_in_r²SCAN": {"optical_permittivity": 3.1, "static_permittivity": 10.1, "mean_longitudinal_optical_phonon_meV": 108}, "masses_of_one_band_and_valley_in_HSE06": {"electron": {"density_of_states": 0.38, "harmonic_mean": 0.38}, "hole": {"density_of_states": 2.1, "harmonic_mean": 0.9}}}, "notes_on_the_results": {"notes_with_values_in_HSE06_unless_they_name_another_method": ["This Hf_Al–O_i(-1) lies 0.05 eV above the lowest that was found at that charge. The level between the two charges' lowest states is at 7.77 eV from the valence band's edge."]}, "run_times": ["HSE06 relaxation and search for lower electronic states in our DFT code, 3 runs (191 atoms): 19 to 25 s each on one H100.", "HSE06 in our DFT code: both charges' relaxations, the points of both curves, and the searches for lower electronic states (191 atoms): 167 s on one H100.", "HSE06 relaxation of the perfect supercell, and band edges in the primitive cell, in our DFT code (190 atoms): 22 s on one H200.", "HSE06 electron–phonon couplings with the band edges in our DFT code (191 atoms): 111 s on one H100.", "DD-r²SCAN in our DFT code: both charges' relaxations, the points of both curves, and the searches for lower electronic states (191 atoms): 248 s on one H100.", "DD-r²SCAN relaxation of the perfect supercell, and band edges in the primitive cell, in our DFT code (190 atoms): 14 s on one H200.", "HISS in our DFT code: both charges' relaxations, the points of both curves, and the searches for lower electronic states (191 atoms): 360 s on one H100.", "HISS relaxation of the perfect supercell, and band edges in the primitive cell, in our DFT code (190 atoms): 28 s on one H200.", "r²SCAN in our DFT code: both charges' relaxations, the points of both curves, and the searches for lower electronic states (191 atoms): 675 s on 32 vCPUs (Intel Xeon 6975P-C).", "r²SCAN relaxation of the perfect supercell, and band edges in the primitive cell, in our DFT code (190 atoms): 12 s on 32 vCPUs (AMD EPYC)."]}